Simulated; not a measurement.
{"formula": "TlZnBr3", "space_group": "P1", "property": "orbital make-up of the electronic states", "method": {"name": "r²SCAN+rVV10, with Löwdin's projections of the states", "program": "our DFT code", "known_error": "In our tests on 61 crystals, our DFT code and VASP agreed within 0.05 eV on a centre and 1 point on a share nine times in ten, but another choice of orbitals often changes a share by 10 to 60% of itself, and typically moves a centre by 0.1 eV, or by 0.3 for an early metal's d and 0.7 for a metal's p."}, "notes": ["Our DFT code projects the states on free atoms' orbitals, made orthogonal by Löwdin's method, and our own script averages over energy, so counts and shares are approximate.", "A shell's centre is the mean energy of the middle 80% of its filled states, over all its element's atoms, and its marks are the means around their 10% and 90% points. Its count includes its share of the bonds, so a formally empty shell has one too.", "In our tests against measurement (in arXiv:1505.05245 and arXiv:2007.11150), r²SCAN put the d states of Zn and Cd 1.6 to 3.2 eV too high.", "Energies are from the valence-band top, and states are counted down to −17 eV. A shell may have gaps between its marks, so its centre is a mean and needn't be a level. Weight in a distant band can pull a mark far out, and the centre too.", "The shares of the highest filled and the lowest empty state are means over any states that are degenerate with them. Those within 0.3 eV can differ, since a flatter band nearby can outweigh that state.", "The rest of the states lies in shells that aren't named, such as most elements' outer s, or in no orbital, as between the atoms. Most metals' empty p shells aren't projected on, so their neighbours' counts and shares take in part of that weight.", "These states are calculated without spin–orbit coupling, which would split Br 4p and Tl 6p.", "The remaining notes are on the crystal's structure and ground state.", "Without spin–orbit coupling, the gap in r²SCAN+rVV10 of a halide of Tl or Pb is typically about 10% too narrow.", "With spin–orbit coupling a gap in r²SCAN+rVV10 is usually too narrow, so it needn't be nearer the real one than the gap without."], "caution": "The crystal's structure or ground state is in some doubt; see the notes after the results.", "structure": {"cell": {"a": 6.642, "b": 6.291, "c": 8.813, "alpha": 57.31, "beta": 87.46, "gamma": 86.52}, "sites": [["Tl", "1a", 0, 0, 0], ["Tl", "1a", 0.5133, 0.4342, 0.432], ["Zn", "1a", 0.4499, 0.5025, 0.8715], ["Zn", "1a", 0.955, 0.7361, 0.5703], ["Br", "1a", 0.3008, 0.8392, 0.5853], ["Br", "1a", 0.2565, 0.4487, 0.1191], ["Br", "1a", 0.4865, 0.1151, 0.8822], ["Br", "1a", 0.7674, 1.053, 0.3228], ["Br", "1a", 0.7956, 0.632, 0.8569], ["Br", "1a", 0.9965, 0.3688, 0.5544]], "relaxed_in": "r²SCAN+rVV10", "starting_structure": "a calculated one from the Open Quantum Materials Database"}, "values": {"filled_shells": {"Tl 6s": {"electrons_per_atom": 2.0, "centre_eV": -3.27, "lower_mark_eV": -4.4, "upper_mark_eV": -0.2}, "Tl 6p": {"electrons_per_atom": 0.8, "centre_eV": null, "lower_mark_eV": null, "upper_mark_eV": -0.8}, "Zn 3d": {"electrons_per_atom": 10.0, "centre_eV": -5.66, "lower_mark_eV": -5.9, "upper_mark_eV": -5.0}, "Br 4p": {"electrons_per_atom": 5.5, "centre_eV": -1.56, "lower_mark_eV": -4.0, "upper_mark_eV": -0.3}}, "shares_within_0.3_eV_of_the_valence_band_top_percent": {"Br 4p": 82, "Tl 6s": 15, "Zn 3d": 1, "Tl 6p": 1, "the rest": 1}, "shares_within_0.3_eV_of_the_conduction_band_bottom_percent": {"Tl 6p": 78, "Br 4p": 7, "Tl 6s": 1, "the rest": 14}, "shares_of_the_highest_filled_state_percent": {"Br 4p": 76, "Tl 6s": 22, "Zn 3d": 1, "Tl 6p": 1, "the rest": 1}, "shares_of_the_lowest_empty_state_percent": {"Tl 6p": 84, "Br 4p": 3, "the rest": 12}}, "ground_state": {"method": "r²SCAN+rVV10", "program": "our DFT code", "energy_above_hull_meV_per_atom": 15, "magnetic_order": "none"}, "notes_on_the_results": {"notes": ["Part of Tl 6p lies far down, among the s bands, which pull its lower mark down to −14.0 eV, and can pull its centre too, which comes out at −3.91 eV, so neither is given as a value.", "The remaining notes are on the crystal's structure and ground state.", "The crystal's relaxation moved far from the starting structure."]}, "run_times": {"this_property": ["Our DFT code, r²SCAN+rVV10 single point with density of states (10 atoms, 4×4×4 k-mesh, 648-point k-mesh for the density of states): 84 s on 16 vCPUs (Intel Xeon)."]}}